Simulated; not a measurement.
{"formula": "BaAuIn2Sn", "space_group": "Imm2", "property": "Mössbauer parameters", "of": {"nucleus": "119Sn"}, "method": {"name": "r²SCAN", "program": "dft", "known_error": "In our tests its isomer shifts missed 27 measured ones by 0.12 mm/s on average, and its splittings were typically a quarter off, and too large for tin(II)."}, "notes": ["The parameters are for atoms at rest. Velocities are for the γ ray of 23.87 keV. The splitting has the sign of eQVzz, for the excited level's tabulated quadrupole moment Q of −132 mb (Stone, IAEA, INDC(NDS)-0833, 2021).", "The isomer shift is against CaSnO₃ or SnO₂, from the density at the nucleus by a straight line that is fitted to the measured shifts of 27 sites. How well it ranks similar crystals hasn't been tested.", "Spin–orbit coupling is left out, which can move the gradients at and beside Au, In and Sn. In our tests it moved some heavy elements' by next to nothing, and Bi's in Bi₂Se₃ by over half."], "values": {"sites": {"Sn": {"isomer_shift_mm_per_s": 2.2, "quadrupole_splitting_mm_per_s": 1.03, "Vzz_1e21_V_per_m2": -11.5, "asymmetry": 0.72, "Vzz_axis": "along c"}}}, "structure": {"cell": {"a": 4.856, "b": 4.879, "c": 11.858}, "sites": [["Ba", "2a", 0, 0, 0], ["Au", "2a", 0, 0, 0.3737], ["In", "2a", 0, 0, 0.6031], ["In", "2b", 0, 0.5, 0.2555], ["Sn", "2b", 0, 0.5, 0.7552]], "relaxed_in": "r²SCAN", "starting_structure": "a calculated one from the Alexandria database"}, "ground_state": {"method": "r²SCAN", "program": "dft", "energy_above_hull_meV_per_atom": 30, "magnetic_order": "none"}, "notes_on_the_results": {"notes": ["By Löwdin's projections, Sn's valence shell holds 1.44 s and 2.66 p electrons, of which the p orbital along the axis of Vzz holds 0.99 electrons, and the two across it 0.83 each on average. These counts move charge from anions to cations, so they compare only between sites with like neighbours, and to about 0.03 electron. In our tests an imbalance of under 0.2 electron followed the gradient poorly. In a few test crystals an s electron was worth about +3.6 mm/s of shift, and a p electron −0.4.", "The remaining notes are on the crystal's structure and ground state.", "The crystal lies 30 meV per atom above another structure of this formula, one from OQMD in space group I4mm."]}, "run_times": {"this_property": ["r²SCAN single point with electric field gradients (5 atoms, 3,087 k-points): 28 s on 16 vCPUs (AMD EPYC).", "r²SCAN single point with electric field gradients (5 atoms, 1,600 k-points): 45 s on 4 vCPUs (AMD EPYC).", "r²SCAN single point (5 atoms, 600 k-points): 32 s on 4 vCPUs (AMD EPYC).", "Together these used 13 vCPU-minutes."]}}